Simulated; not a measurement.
{"formula": "Ca2LaAu3", "space_group": "P4/mmm", "property": "Bader charges", "method": {"name": "r²SCAN, with Bader's analysis of the density", "program": "our DFT code", "known_error": "In our tests on over 100 crystals, our DFT code's and VASP's mean charges of an element differed by 0.01 e in the median, and by about 0.3 e at most, in perchlorates, where our DFT code's match a calculation with all the electrons."}, "notes": ["A Bader charge is not an oxidation state: in a salt it's usually smaller, and in an alloy it also counts how the atoms share the space.", "Our own script averages the atoms' charges, and gives any maximum of the density on a bond between two like atoms of a non-metal or metalloid to those atoms.", "Electrons between the atoms, as in an electride, count as an atom's unless the density has a maximum there.", "The values leave out spin–orbit coupling."], "caution": "The crystal's structure or ground state is in some doubt; see the notes after the results.", "structure": {"cell": {"a": 3.667, "c": 11.009}, "sites": [["Ca", "2g", 0, 0, 0.3391], ["La", "1a", 0, 0, 0], ["Au", "1d", 0.5, 0.5, 0.5], ["Au", "2h", 0.5, 0.5, 0.1711]], "relaxed_in": "r²SCAN", "starting_structure": "a calculated one from the Alexandria database"}, "values": {"mean_charges_e": {"Ca": 1.39, "La": 1.5, "Au": -1.43}, "mean_basin_volumes_Å3": {"Ca": 14.1, "La": 21.9, "Au": 32.7}}, "ground_state": {"method": "r²SCAN", "program": "our DFT code", "energy_above_hull_meV_per_atom": 45, "magnetic_order": "none"}, "notes_on_the_results": {"notes": ["The remaining notes are on the crystal's structure and ground state.", "Another structure of this formula, one from Alexandria in space group Cmmm, lies 7 meV per atom below the crystal."]}, "run_times": {"this_property": ["Our DFT code, r²SCAN single point with Bader charges (6 atoms, 588 k-points): 31 s on 4 vCPUs (Intel Xeon)."]}}